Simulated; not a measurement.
{"molecule": "SbH2(OMe)", "what": "The cross section and rate for the ionisation of dihydrido(methoxo)antimony by electrons, with its polarisability, in the gas", "formula": "CH5OSb", "ligands": {"OMe": "methoxo"}, "about": "Each species is calculated as one molecule in vacuum, in its lowest form found. Molecules are chosen to fill series, and some have never been made.", "series": ["The ions of MH2(OMe), in the gas", "The ions of SbH2X, in the gas", "The ions of SbH₃₋ₙ(OMe)ₙ, in the gas"], "method": {"structure": "The lowest form found of the neutral, a singlet, from starts that the learned potential OrbMol-v2 proposed. It was relaxed in ωB97X-D3(BJ), in PySCF.", "cross_section": "The binary-encounter-Bethe (BEB) model of Kim and Rudd (Phys. Rev. A 50, 3954), a formula with no fitted constant, on the binding and kinetic energies of Hartree–Fock orbitals from PySCF 2.15.1. Those are in def2-TZVP. The level with the largest share (93%) of the orbital that ωB97X-D3(BJ)'s ion lacks is moved to ωB97M-V's vertical ionisation energy, as is any that lies above that, and the others keep Hartree–Fock's energies, which are often too deep. The rates depend strongly on those levels, so they're rougher than the peak. It's the total over all the ions that a collision gives, but leaves out excitation followed by autoionisation. Orbitals of like energies are listed together. Atoms beyond Ne have that basis uncontracted, and SBKJC core potentials, after Huo and Kim (Chem. Phys. Lett. 319, 576). Ionisation from those cores is left out.", "on_G₀W₀'s_levels": "The same sum, on ωB97X-D3(BJ)'s orbitals in that basis, with their binding energies from PySCF's G₀W₀ (density-fitted, by analytic continuation), and with no level moved. Each estimates a band of the photoelectron spectrum, without spin–orbit coupling, though beyond about 20 eV a real band often breaks up into satellites. Levels that DFT puts deeper than 40 eV only keep DFT's energies, and are marked so. A level's make-up is Löwdin's, in the free atoms' orbitals.", "dipole_and_polarisability": "ωB97M-V without its VV10 term, in PySCF, with all electrons in x2c-TZVPPall and diffuse functions. The polarisability is the electronic part alone, from the dipole in small static fields."}, "checks_against_measurements": ["On 13 measured peak cross sections of main-group molecules (etchants, CO2 and halides of Si, Ga, Ge and Sn), BEB on Hartree–Fock's levels is off by a mean of 1.54 Å² (20.6%), and it misses the limits that were set beforehand (20% in values, 50% in their differences, and 85% of those with the right sign). Its mean signed error is -9.8%, and its largest is 3.71 Å². Its differences between related molecules are 38% off, and 10 of the 11 that are clearly not zero have the right sign. On those 13, BEB on G₀W₀'s levels is off by 22.7%, and misses the limits too. On 7 more (alcohols, oxides of nitrogen and C2H2), which are too few to judge, the two are off by 12.5% and 20.6%, or 16.1% and 19.5% with a rough value for SiMe4.", "The rates, and the cross sections away from the peak, aren't checked.", "On 240 measured photoelectron bands up to 20 eV, of 50 small closed-shell molecules with no metal (matched in order), G₀W₀ is off by a mean of 0.24 eV (1.6%) and at most 1.0 eV, which passes the limit of 3% that was set beforehand. On 58 measured first bands of closed shells, many with heavy atoms, G₀W₀ is off by a mean of 0.15 eV (1.3%) and at most 0.5 eV, which passes the limit of 3% that was set beforehand. Radicals' aren't checked.", "On 16 measured polarisabilities (of hydrides, halides, three metallocenes and OsO4), ωB97M-V is off by a mean of 0.31 Å³ (3.6%), which passes the limit of 6% that was set beforehand, as do its trends. It had no case like this one, so this counts as unchecked."], "vertical_ionisation_energy_eV": {"ωB97M-V": 9.87, "PBE0-D3(BJ)": 9.76, "r²SCAN-D4": 9.62, "B2GP-PLYP-D3(BJ)": 9.81, "CCSD(T)": 9.83}, "Hartree–Fock_orbitals_[binding_eV,kinetic_eV,electrons]": [[10.0, 13.9, 2, "moved to the ionisation energy"], [11.7, 43.9, 2], [12.3, 47.5, 2], [13.0, 21.7, 2], [16.0, 40.9, 2], [16.4, 33.1, 2], [16.8, 33.7, 2], [20.4, 19.0, 2], [24.8, 40.3, 2], [35.9, 68.4, 2], [306.6, 436.0, 2], [559.0, 794.5, 2]], "BEB_cross_section_Å²": {"10 eV": 0.0261, "12 eV": 0.47, "15 eV": 1.6, "20 eV": 3.64, "30 eV": 6.62, "50 eV": 8.86, "70 eV": 9.25, "100 eV": 8.9, "200 eV": 6.95, "500 eV": 4.04, "1000 eV": 2.43}, "its_peak": {"eV": 70, "Å²": 9.25}, "BEB_rate_coefficient_for_Maxwellian_electrons_m³_per_s": {"kT = 2 eV": {"value": 2.6e-16, "with_the_methods'_highest_and_lowest_ionisation_energies": [2.6e-16, 3e-16]}, "kT = 3 eV": {"value": 2.1e-15, "with_the_methods'_highest_and_lowest_ionisation_energies": [2.1e-15, 2.3e-15]}, "kT = 5 eV": {"value": 1.3e-14, "with_the_methods'_highest_and_lowest_ionisation_energies": [1.3e-14, 1.4e-14]}, "kT = 10 eV": {"value": 6.7e-14, "with_the_methods'_highest_and_lowest_ionisation_energies": [6.7e-14, 6.9e-14]}}, "on_G₀W₀'s_levels": {"G₀W₀_levels_[binding_eV,kinetic_eV,electrons,make-up]": [[10.0, 15.1, 2, "61% Sb 5p"], [10.4, 52.0, 2, "69% O 2p, 24% H 1s"], [11.2, 50.6, 2, "62% O 2p, 20% H 1s"], [12.4, 16.9, 2, "52% H 1s, 36% Sb 5p"], [15.0, 45.2, 2, "49% O 2p, 21% C 2p"], [15.4, 30.4, 4, "45% C 2p, 26% H 1s"], [18.6, 19.4, 2, "46% Sb 5s, 27% H 1s"], [22.1, 40.5, 2, "36% C 2s, 30% H 1s"], [30.4, 68.1, 2, "65% O 2s"], [280.6, 435.6, 2, "99% C 1s", "DFT's"], [522.6, 793.9, 2, "100% O 1s", "DFT's"]], "BEB_cross_section_Å²": {"10 eV": 0.000743, "12 eV": 0.587, "15 eV": 1.89, "20 eV": 4.29, "30 eV": 7.55, "50 eV": 9.91, "70 eV": 10.3, "100 eV": 9.81, "200 eV": 7.61, "500 eV": 4.4, "1000 eV": 2.65}, "its_peak": {"eV": 68, "Å²": 10.3}, "BEB_rate_coefficient_for_Maxwellian_electrons_m³_per_s": {"kT = 2 eV": 3.1e-16, "kT = 3 eV": 2.5e-15, "kT = 5 eV": 1.6e-14, "kT = 10 eV": 7.7e-14}, "agreement": "Its first level, at 10.00 eV, is 1% above ωB97M-V's vertical ionisation energy without its spin–orbit shift. Its peak is 11% above that on Hartree–Fock's levels, and its rate at kT = 3 eV is 18% above theirs."}, "in_ωB97M-V": {"dipole_moment_D": 1.15, "mean_polarisability_Å³": 8.94}, "atoms_in_ωB97X-D3(BJ)_Å": "Sb 0.000 0.000 0.000; H 1.205 -1.219 -0.003; H -1.126 -1.108 0.667; C -0.747 -1.585 -2.317; O -0.544 -0.263 -1.858; H -1.540 -2.091 -1.752; H -1.041 -1.539 -3.369; H 0.169 -2.185 -2.234", "run_times": ["ωB97X-D3(BJ) relaxations of a neutral species, with its vibrations, and its single points in four functionals and with spin–orbit coupling, and its ions at that structure, its Hartree–Fock orbitals and its dipole in small fields, in PySCF (8 atoms): 415 s on 4 vCPUs (Intel Xeon).", "ωB97X-D3(BJ) single points of a neutral and its cation, with the neutral's Hartree–Fock orbitals and G0W0 levels, in PySCF (8 atoms): 22 s on 4 vCPUs (Intel Xeon)."]}